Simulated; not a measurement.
{"formula": "Ga4SnBi", "space_group": "F-43m", "property": "Bader charges", "method": {"name": "r²SCAN, with Bader's analysis of the density", "program": "our DFT code", "known_error": "In our tests on over 100 crystals, our DFT code's and VASP's mean charges of an element differed by 0.01 e in the median, and by about 0.3 e at most, in perchlorates, where our DFT code's match a calculation with all the electrons."}, "notes": ["A Bader charge is not an oxidation state: in a salt it's usually smaller, and in an alloy it also counts how the atoms share the space.", "Our own script averages the atoms' charges, and gives any maximum of the density on a bond between two like atoms of a non-metal or metalloid to those atoms.", "Electrons between the atoms, as in an electride, count as an atom's unless the density has a maximum there.", "The values leave out spin–orbit coupling.", "The remaining notes are on the crystal's structure and ground state.", "r²SCAN puts grey tin, the reference for Sn, about 0.1 eV per atom too far below white tin, the metal (against the real difference in Mehl et al., arXiv:2010.07168). So a metal's formation energy can be about 0.1 eV too high for each Sn atom, as our fit to measured intermetallics also finds, with a wide scatter. That changes its energy above the hull only where elemental Sn is a competing phase."], "structure": {"cell": {"a": 8.082}, "sites": [["Ga", "16e", 0.6254, 0.6254, 0.6254], ["Sn", "4a", 0, 0, 0], ["Bi", "4c", 0.25, 0.25, 0.25]], "relaxed_in": "r²SCAN", "starting_structure": "a calculated one from the Alexandria database"}, "values": {"mean_charges_e": {"Ga": -0.05, "Sn": 0.13, "Bi": 0.06}, "mean_basin_volumes_Å3": {"Ga": 19.3, "Sn": 26.4, "Bi": 28.5}}, "ground_state": {"method": "r²SCAN", "program": "our DFT code", "energy_above_hull_meV_per_atom": 250, "magnetic_order": "none"}, "run_times": {"this_property": ["Our DFT code, r²SCAN single point with Bader charges (6 atoms, 9×9×9 k-mesh): 9 s on 4 vCPUs (AMD EPYC)."]}}